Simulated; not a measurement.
{"formula": "K2Pu2Cl7", "space_group": "Cmmm", "property": "band gap", "method": {"name": "HSE06, without phonons or spin–orbit coupling", "program": "dft"}, "notes": ["HSE06 exaggerates a metal's splitting of the spins, and can make a half-metal of one that really has no such gap, or no moments.", "The calculation keeps the crystal's symmetry, so it could miss a gap that needs orbitals or charges to order, or atoms to pair.", "The remaining notes are on the crystal's structure and ground state.", "A partly filled 5f shell has several states in r²SCAN, and a calculation can end in one that is up to 0.1 eV per atom above the lowest, with another gap and another ranking of the magnetic orders. In our tests, r²SCAN's volumes for metals with moments on plutonium ran from 6% too small to 10% too large. In our tests, r²SCAN put plutonium's dihalides, Pu₂Cl₅ and Pu₂Br₅ 50 to 150 meV per atom below mixtures of the metal and the trihalide. That is doubtful, since a study of the phase diagram of Pu and PuCl₃ found no lower chloride (Los Alamos report LADC-5728).", "The ground state's moments on plutonium are the spins alone, without the orbital moments that spin–orbit coupling brings. The real moments on plutonium, and their order, may be quite different, and in many such metals they vanish.", "DFT can miss strong correlation in the 5f bands of plutonium, so the real states at the Fermi level may be quite different.", "Without a U, r²SCAN+rVV10 can turn an insulating oxide or halide with moments into a metal.", "r²SCAN+rVV10 can give a metal moments that are too large, or that the real one lacks, and can choose the wrong order."], "caution": "Some of these results are doubtful; see the notes after them.", "values": {"band_gap_eV": 0.0, "gap_of_one_spin_eV": 5.91}, "structure": {"cell": {"a": 8.965, "b": 10.358, "c": 7.147}, "sites": [["K", "4g", 0.2625, 0, 0], ["Pu", "4j", 0, 0.2209, 0.5], ["Cl", "2c", 0.5, 0, 0.5], ["Cl", "4k", 0, 0, 0.2658], ["Cl", "8m", 0.25, 0.25, 0.2545]], "relaxed_in": "r²SCAN+rVV10", "starting_structure": "a calculated one from the Alexandria database"}, "ground_state": {"method": "r²SCAN+rVV10", "program": "dft", "energy_above_hull_meV_per_atom": 34, "band_gap_eV": 0.0, "band_gap_with_spin_orbit_eV": 0.0, "magnetic_order": "ferromagnetic", "kind_of_order_is_decided_in_this_method": false}, "notes_on_the_results": {"notes": ["The bands touch, cross or nearly do, so any gap is under 0.05 eV.", "The band edges aren't followed once the gap has closed, so how far the bands overlap or have crossed is unknown.", "It is a half-metal in HSE06: the minority spin has a gap of 5.91 eV, with the Fermi level about 4.6 eV above the gap's lower edge.", "In r²SCAN+rVV10 it is a half-metal too.", "The remaining notes are on the crystal's structure and ground state.", "The magnetic order is undecided, since the lowest states are too close to rank with confidence."], "on_the_method": {"known_error": "In our tests HSE06 and r²SCAN disagreed on which magnets are half-metals, as on Co₂MnSi and Co₂FeSi, and we have no test of one spin's gap against measurement."}}, "run_times": {"this_property": ["HSE06 single point with band energies (11 atoms, 48 k-points, bands at 11 k-points, spin-polarised): 9.1 min on 16 vCPUs (Intel Xeon).", "HSE06 single point with band energies (11 atoms, 48 k-points, bands at 11 k-points, spin-polarised): 18 min on 32 vCPUs (Intel Xeon).", "PBEsol+U single point, 3 runs (11 atoms, 8 k-points, spin-polarised): 10 to 18 s each on 4 vCPUs (Intel Xeon), summing to 41 s.", "PBEsol+U search for the lowest filling of the orbitals (11 atoms, 8 k-points, spin-polarised, light settings): 2.3 min on 4 vCPUs (Intel Xeon).", "Together these used 12 vCPU-hours."]}}